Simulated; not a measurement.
{"material": "amorphous Ge₄₆S₃₅Se₁₉", "family": "infrared chalcogenide glasses", "design": {"base": "Ge", "second": "Se", "second_percent": 19, "third": "S", "third_percent": 35, "fourth": null, "fourth_percent": 0}, "nominal_atomic_percent": {"Ge": 46.0, "S": 35.0, "Se": 19.0}, "method": "One cell of this glass, which learned potentials quenched from the melt and DFT then relaxed. One cell's values scatter about the glass's. The melts were cooled under a load, which was chosen to bring six trial glasses near their measured densities. So fast a quench leaves more disorder than a real glass has, and the composition may really crystallise or unmix. VASP then calculated the cells in r²SCAN+rVV10 at one k-point, without spin. A cell counts as relaxed if no force is over 0.15 eV/Å. A learned potential proposes how the ions follow a strain or a field, and directions in which it slides are pinned. That can leave one cell's modulus a fifth too high. The moduli are Voigt's averages, an upper bound. Neighbours are counted within 0.4 Å of the sum of their covalent radii but not across four-membered rings, and their means are over the atoms. The mean bond length averages each kind of bond's median. The formation energy is from the elements' crystals and molecules, whose runs had their own cutoff and k-meshes, with no correction. The electrons' responses are plain r²SCAN's. The spectrum is of independent electrons on a finer mesh, with the empty bands raised by HSE06's shift. Tauc's line is fitted where α is 100,000 to 400,000 per cm. The index is at 1550 nm, from that spectrum alone. The index leaves out the defects' absorption, below the Tauc gap or under 0.25 eV in r²SCAN. A nearly gapless cell's index can be a fifth from the others'.", "check_against_measurements": {"summary": "Against measurements on chalcogenide films and glasses, this method's mean error, and its root-mean-square error in a change, were: density 3% low and 4% (32 cases, and 1 with no value); Young's modulus 14% low and 20% (32 cases); index 7% high and 11% (18 cases); dielectric constant κ 4% high and 24% (8 cases, and 2 with no value); Tauc gap 22% low and 29% (27 cases). Over amorphous materials of all sorts, they were 1% high and 2% for 50 bond lengths, and 1% high and 13% for 53 coordination numbers. Between like materials the Tauc gap did no better than predicting no change. There were too few cases to judge dielectric constant κ. No formation energy or thermal conductivity was compared.", "properties": {"density": {"bar": "met", "least_change_taken_as_resolved": "10%"}, "Young's modulus": {"bar": "missed, with an error in a change of 20%, against a bar of 13% and 44% for predicting no change", "least_change_taken_as_resolved": "22%"}, "refractive index": {"bar": "missed, with an error in a change of 11%, against a bar of 3.5% and 22% for predicting no change", "least_change_taken_as_resolved": "13%"}, "mean bond length": {"bar": "missed, with an error in a change of 2.7% among films, against a bar of 2% and 22% for predicting no change", "least_change_taken_as_resolved": "4%"}, "mean coordination number": {"bar": "missed, with an error in a change of 13% (15% among films), against a bar of 10% and 69% for predicting no change", "least_change_taken_as_resolved": "17%"}}, "failed": {"Tauc gap, between like materials": "an error in a change of 29%, against a bar of 9% and 24% for predicting no change"}}, "atoms_in_the_cell": {"Ge": 46, "S": 35, "Se": 19}, "density_g_per_cm3": 3.962, "youngs_modulus_gpa": 33.687, "mean_coordination": 2.92, "mean_bond_length_angstrom": 2.382, "formation_energy_ev_per_atom": -0.186, "static_dielectric_constant": 15.666, "refractive_index": 3.016, "tauc_gap_ev": 1.124, "bulk_modulus_gpa": 23.005, "shear_modulus_gpa": 13.411, "electronic_dielectric_constant": 8.541, "hse06_gap_between_levels_at_gamma_ev": 1.268, "failures": [], "structure_from_the_learned_potential": {"cubic_cell_side_angstrom": 13.62, "positions_angstrom": {"Ge": [[7.844, 11.627, 11.003], [6.582, 10.371, 0.591], [7.346, 7.81, 3.85], [1.477, 7.376, 6.216], [2.091, 0.6, 13.598], [0.034, 3.767, 6.363], [8.981, 6.23, 7.482], [10.712, 6.397, 9.283], [3.59, 12.825, 1.657], [8.401, 10.412, 7.528], [9.171, 6.278, 2.9], [1.485, 5.421, 3.739], [0.79, 2.171, 3.955], [2.896, 8.586, 8.018], [12.16, 12.652, 3.756], [11.144, 1.851, 0.967], [1.073, 11.509, 9.454], [5.135, 8.149, 0.564], [0.451, 13.592, 6.557], [2.996, 6.325, 12.213], [1.667, 3.456, 10.517], [6.15, 5.119, 1.74], [10.506, 8.284, 12.3], [0.038, 7.772, 11.083], [5.649, 1.497, 9.077], [5.826, 1.851, 3.067], [6.5, 2.373, 5.517], [8.646, 13.294, 12.765], [8.563, 4.345, 13.197], [3.39, 10.812, 6.738], [2.208, 11.576, 4.626], [11.671, 6.784, 4.792], [5.683, 12.03, 9.826], [5.532, 12.052, 7.304], [12.048, 4.786, 12.346], [10.919, 11.046, 0.924], [7.127, 7.421, 6.324], [7.432, 2.447, 1.173], [13.052, 1.446, 9.473], [6.142, 4.243, 7.266], [9.599, 10.248, 4.203], [9.573, 0.609, 7.782], [3.233, 10.523, 12.17], [2.718, 3.382, 1.201], [12.612, 5.394, 8.061], [9.694, 3.192, 3.993]], "S": [[12.833, 4.862, 4.129], [2.419, 12.547, 7.958], [0.804, 9.498, 8.635], [9.975, 9.367, 6.274], [8.911, 12.02, 1.02], [9.153, 1.461, 2.293], [10.058, 5.256, 11.062], [5.207, 6.223, 12.978], [6.811, 0.829, 13.297], [0.414, 5.619, 9.889], [10.335, 5.248, 6.004], [12.888, 7.387, 6.863], [0.065, 2.018, 11.516], [10.038, 12.418, 4.383], [4.508, 0.208, 10.48], [4.67, 11.804, 13.346], [12.355, 1.127, 4.472], [5.276, 6.163, 6.558], [1.388, 11.681, 11.664], [10.606, 4.199, 0.688], [9.394, 11.14, 9.396], [8.66, 1.848, 5.782], [1.248, 2.285, 8.427], [8.023, 6.362, 0.828], [11.507, 10.48, 12.536], [0.894, 2.052, 1.516], [2.001, 5.104, 6.184], [7.69, 4.59, 3.781], [3.74, 2.254, 13.24], [7.576, 12.144, 6.404], [7.99, 4.494, 8.461], [11.502, 8.378, 10.046], [6.677, 9.041, 7.878], [7.452, 10.06, 3.687], [12.595, 12.431, 1.603]], "Se": [[11.157, 2.491, 8.61], [12.641, 12.692, 9.149], [5.113, 7.259, 2.952], [10.495, 0.992, 12.306], [2.671, 10.74, 2.499], [3.934, 3.361, 3.273], [13.469, 11.263, 5.273], [7.915, 1.174, 9.592], [1.28, 7.879, 3.914], [2.659, 8.621, 13.533], [12.542, 7.074, 13.268], [2.343, 0.367, 4.761], [5.001, 0.804, 6.837], [1.728, 5.416, 0.575], [4.686, 3.64, 9.075], [4.415, 9.999, 10.214], [10.959, 9.241, 2.536], [7.495, 9.561, 12.084], [5.482, 13.102, 3.145]]}}, "structure_relaxed_by_dft": {"cubic_cell_side_angstrom": 13.571, "positions_angstrom": {"Ge": [[7.841, 11.564, 10.932], [6.586, 10.254, 0.54], [7.318, 7.811, 3.811], [1.49, 7.22, 6.191], [2.201, 0.607, 13.57], [0.026, 3.593, 6.56], [8.976, 6.224, 7.442], [10.68, 6.386, 9.274], [3.653, 12.772, 1.664], [8.402, 10.419, 7.464], [9.126, 6.26, 2.899], [1.391, 5.3, 3.655], [0.76, 2.253, 3.952], [2.789, 8.485, 8.029], [12.141, 12.676, 3.713], [11.149, 1.89, 0.915], [1.033, 11.429, 9.426], [5.108, 8.074, 0.511], [0.454, 13.547, 6.534], [3.021, 6.261, 12.109], [1.647, 3.534, 10.525], [6.105, 5.077, 1.753], [10.457, 8.275, 12.323], [0.032, 7.857, 11.109], [5.59, 1.506, 9.097], [5.811, 1.858, 3.126], [6.45, 2.401, 5.55], [8.626, 13.212, 12.704], [8.404, 4.369, 13.104], [3.347, 10.707, 6.698], [2.2, 11.504, 4.576], [11.59, 6.669, 4.685], [5.646, 11.964, 9.781], [5.487, 12.01, 7.247], [11.978, 4.771, 12.357], [10.91, 11.013, 0.918], [7.127, 7.407, 6.287], [7.414, 2.419, 1.189], [12.975, 1.431, 9.46], [6.07, 4.27, 7.296], [9.602, 10.222, 4.166], [9.482, 0.588, 7.728], [3.22, 10.476, 12.144], [2.796, 3.401, 1.26], [12.605, 5.351, 8.121], [9.689, 3.21, 4.001]], "S": [[12.701, 4.807, 3.817], [2.354, 12.473, 7.9], [0.688, 9.463, 8.5], [9.986, 9.352, 6.242], [8.885, 11.969, 1.032], [9.194, 1.463, 2.263], [9.995, 5.291, 11.075], [5.232, 6.17, 12.829], [6.795, 0.805, 13.223], [0.529, 5.72, 9.868], [10.305, 5.144, 5.987], [12.851, 7.251, 6.796], [0.053, 2.043, 11.484], [10.017, 12.399, 4.337], [4.442, 0.176, 10.463], [4.711, 11.73, 13.297], [12.238, 1.22, 4.363], [5.238, 6.183, 6.504], [1.374, 11.644, 11.637], [10.468, 4.196, 0.643], [9.417, 11.1, 9.335], [8.607, 1.83, 5.765], [1.229, 2.345, 8.401], [7.95, 6.38, 0.836], [11.477, 10.464, 12.465], [0.955, 2.075, 1.52], [1.965, 4.944, 6.147], [7.642, 4.554, 3.746], [3.85, 2.277, 13.253], [7.553, 12.18, 6.372], [7.922, 4.552, 8.479], [11.455, 8.377, 10.051], [6.674, 9.057, 7.83], [7.446, 10.061, 3.645], [12.59, 12.415, 1.562]], "Se": [[11.084, 2.469, 8.578], [12.554, 12.632, 9.209], [5.068, 7.276, 2.941], [10.491, 0.922, 12.22], [2.685, 10.68, 2.441], [3.924, 3.375, 3.396], [13.4, 11.26, 5.271], [7.863, 1.23, 9.582], [1.387, 7.77, 3.885], [2.652, 8.536, 13.456], [12.538, 7.072, 13.282], [2.303, 0.345, 4.739], [4.928, 0.829, 6.859], [1.807, 5.427, 0.601], [4.645, 3.669, 9.145], [4.343, 9.939, 10.163], [10.975, 9.185, 2.523], [7.489, 9.459, 11.95], [5.471, 13.052, 3.233]]}}, "run_times": ["melt and quench on a learned NEP in LAMMPS, and an anneal on PET-MAD-S 1.6, 6 runs (100 atoms): 1,244 to 1,443 s each on 4 vCPUs (AMD EPYC).", "r²SCAN+rVV10 relaxation in VASP, 6 runs (100 atoms): 300 to 967 s each on 16 vCPUs (AMD EPYC, Intel Xeon).", "r²SCAN response to a field in VASP, with no result: 3,271 s on 16 vCPUs (Intel Xeon).", "r²SCAN+rVV10 elastic constants in VASP, 6 runs (100 atoms): 712 to 1,506 s each on 16 vCPUs (AMD EPYC).", "HSE06 levels in VASP, 4 runs (100 atoms): 129 to 226 s each on 16 vCPUs (AMD EPYC, Intel Xeon).", "r²SCAN optical spectrum in VASP, 4 runs (100 atoms): 447 to 721 s each on 16 vCPUs (AMD EPYC).", "r²SCAN response to a field in VASP, 3 runs (100 atoms): 2,034 to 2,976 s each on 16 vCPUs (AMD EPYC).", "r²SCAN+rVV10 force constants in VASP, 3 runs (100 atoms): 587 to 1,002 s each on 16 vCPUs (AMD EPYC)."]}